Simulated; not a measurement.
{"formula": "TaRu2", "space_group": "Pnma", "property": "plasma frequency and Fermi velocity", "method": {"name": "r²SCAN", "program": "The DFT code and BoltzTraP2 26.3.1", "known_error": "In our tests on 28 metals, its plasma frequencies missed the measured ones by 13% in the median and were mostly too high, most of all in the magnets Fe and FeSn, at 1.7 and 2.6 times the measured."}, "notes": ["BoltzTraP2 interpolated the bands from 210 irreducible k-points. The sums over the Fermi surface are at 300 K, without spin–orbit coupling. The plasma frequency is Drude's, unscreened. All electrons are taken to have one mean free path λ, which isn't calculated. Correlations that make electrons heavier are left out."], "values": {"plasma_frequency_eV": 3.57, "rms_fermi_velocity_1e5_m_per_s": 3.47, "resistivity_times_mean_free_path_1e-16_ohm_m2": 14.2, "lowest_plasma_frequency_eV": 2.56, "highest_plasma_frequency_eV": 4.02, "resistivity_times_mean_free_path_along_best_axis_1e-16_ohm_m2": 11.1, "resistivity_times_mean_free_path_along_worst_axis_1e-16_ohm_m2": 28.9}, "structure": {"cell": {"a": 5.366, "b": 4.224, "c": 7.952}, "sites": [["Ta", "4c", 0.1799, 0.25, 0.1042], ["Ru", "4c", 0.0468, 0.25, 0.7726], ["Ru", "4c", 0.1705, 0.25, 0.4394]], "relaxed_in": "r²SCAN", "starting_structure": "a calculated one from the Alexandria database"}, "ground_state": {"method": "r²SCAN", "program": "dft", "energy_above_hull_meV_per_atom": 41, "magnetic_order": "none"}, "notes_on_the_results": {"notes": ["The plasma frequency is 4.02 eV along b, 3.93 along a and 2.56 along c, with a root mean square of 3.57. On their own k-mesh, these sums have 0.61 states per eV and atom at the Fermi level.", "The resistivity times λ is 11.1 × 10⁻¹⁶ Ω m² along b, 11.5 along a and 28.9 along c, with a harmonic mean of 14.2."]}, "run_times": {"this_property": ["r²SCAN single point with band energies, 3 runs (12 atoms, 240 k-points): from 10 s (bands at 84 k-points) to 23 s (bands at 320 k-points) on 16 vCPUs (AMD EPYC), summing to 47 s.", "BoltzTraP2, band interpolation and Boltzmann transport, 2 runs (12 atoms, 8 bands): 3 s (84 irreducible k-points) and 3 s (210 irreducible k-points) on 4 vCPUs (AMD EPYC).", "Together these used 13 vCPU-minutes."]}}